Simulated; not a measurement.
{"formula": "Ba2LaCu5S6", "space_group": "C2/m", "property": "large polarons", "method": {"name": "r²SCAN, by Fröhlich's model and Feynman's solution of it, from the band masses, the Born charges and the vibrations at Γ", "program": "dft", "known_error": "In our tests on six simple semiconductors and halides, the electrons' coupling lay within 20% of the value that follows from measurements in five (listed by Devreese, arXiv:cond-mat/0004497) and was half of it in CuCl (whose measured phonon we took from memory), and holes, edges of d or f bands and compounds of Pb, Bi or Po weren't tested."}, "notes": ["Masses are in electron masses, at the polar phonons' energy from each band edge, and α is the Fröhlich coupling. The model leaves out short-range forces, which can trap a carrier whatever its α.", "Here k is in the reciprocal vectors of the cell that is given.", "The remaining notes are on the crystal's structure and ground state.", "r²SCAN puts Cu's and Ag's filled d levels too high, so such a compound's gap is typically 0.6 to 1.1 eV too narrow, and can close."], "caution": "Some of these results are doubtful; see the notes after them.", "values": {"electron_frohlich_coupling": 1.6, "electron_polaron_binding_meV": 43, "electron_polaron_mass_m_e": 1.1, "hole_frohlich_coupling": 1.89, "hole_polaron_binding_meV": 51, "hole_polaron_mass_m_e": 1.6, "mean_longitudinal_polar_phonon_meV": 27}, "structure": {"cell": {"a": 13.824, "b": 4.088, "c": 10.349, "beta": 91.73}, "sites": [["Ba", "4i", 0.2619, 0, 0.7644], ["La", "2a", 0, 0, 0], ["Cu", "2d", 0, 0.5, 0.5], ["Cu", "4i", 0.1121, 0, 0.4749], ["Cu", "4i", 0.4667, 0, 0.252], ["S", "4i", 0.0612, 0, 0.2641], ["S", "4i", 0.3498, 0, 0.4286], ["S", "4i", 0.3637, 0, 0.0679]], "relaxed_in": "r²SCAN", "starting_structure": "a guess, made by putting other elements into another crystal's structure, and relaxing or resizing it with learned potentials"}, "ground_state": {"method": "r²SCAN", "program": "dft", "energy_above_hull_meV_per_atom": 5, "magnetic_order": "none"}, "notes_on_the_results": {"notes": ["ε∞ is 7.19 and ε₀ is 15.0, and 1/ε∞ − 1/ε₀, as a mean over directions, is 0.0723. The longitudinal polar modes that screen most lie between 15 and 40 meV.", "Electrons, at the zone-boundary point k = (1, 0, 0): the conductivity mass is 0.77, and α uses ⟨√m⟩² = 0.90. Summed over the polar modes, α is 1.60, and with a mean phonon of 27 meV the length √(ħ/2mω) is 12.6 Å. The polaron is bound by 43.3 meV, and its mass is 1.1. With the band's anisotropy, the coupling is taken to add to the polaron's mass as α = 1.84 would in a round band. By direction and band, the masses run from about 0.42 to 2.8 or more, so one mass stands for them only roughly.", "Holes, at Γ: the conductivity mass is 0.98, and α uses ⟨√m⟩² = 1.2. Summed over the polar modes, α is 1.89, and with a mean phonon of 26 meV the length √(ħ/2mω) is 10.8 Å. The polaron is bound by 51.2 meV, and its mass is 1.6. With the band's anisotropy, the coupling is taken to add to the polaron's mass as α = 2.40 would in a round band. By direction and band, the masses run from about 0.42 to 3.6 or more, so one mass stands for them only roughly.", "With so narrow a calculated gap, ε∞ and a light band's mass can be far off, and the polarons' values with them."]}, "run_times": {"this_property": ["r²SCAN DFPT Γ-point phonons, permittivity and Born charges with their ground state (14 atoms, 96 k-points, further k-points of its own for the field's response): 2.2 min on 16 vCPUs (Intel Xeon).", "r²SCAN single point with band energies, 2 runs (14 atoms, 40 k-points, bands at 105 k-points): 14 to 25 s each on 16 vCPUs (Intel Xeon).", "Together these used 46 vCPU-minutes."]}}